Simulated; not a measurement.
{"material": "amorphous Sc₀.₆Ge₀.₄O₁.₂₄N₀.₃₁ on 4H-SiC", "family": "amorphous insulators on GaN and silicon carbide", "design": {"channel": "4H-SiC", "host": "Sc", "guest": "Ge", "share": 0.4, "nitrogen": 0.2}, "what": "one cell of amorphous Sc₀.₆Ge₀.₄O₁.₂₄N₀.₃₁", "formula": "Sc27Ge18N15O54", "method": "Quenched from the melt with the learned potential PET-MAD, which also gave the vibrations, and relaxed with its cell in r²SCAN (our DFT code). The gap with vibrations is from one snapshot, so its difference from the gap at rest is noisy. A gap is at Γ. It passes over one filled level for every 20 anions, and up to as many empty ones that are spread over fewer than ten atoms. The optical permittivity is from r²SCAN in VASP.", "check_against_measurements": {"summary": "Barriers for holes were compared with 18 photoemission values from three groups, mostly of simple oxides on GaN. A change of insulator within one group's values was 0.63 eV off, against 1.03 eV for predicting no change, but among the metal oxides alone it was hardly better than predicting no change. Barriers for electrons failed the same check (1.6 eV off, no better than no change), and oxynitrides, the interface's own dipole and the other properties are unchecked.", "properties": {"barrier for holes": {"bar": "missed, with an error in a change of 0.63 eV, where 0.5 was allowed and predicting no change gives 1.03", "least_change_taken_as_resolved": "0.65 eV"}}, "failed": {"barrier for electrons": "an error in a change of 1.63 eV, against a bar of 0.50 and 1.60 for predicting no change"}}, "known_limit": "Against 12 measured cases on GaN and SiC, ten of this method's conduction edges were within about 0.8 eV, as often high as low. MgO's was about 3 eV too low, and that of an oxide of Al and Ti 1.5 eV too high. So a change in the barrier for electrons between insulators was no better than predicting none.", "caveats": ["By our own rule, a cell is partly crystallised if its cations' strongest Bragg peak is over half a perfect crystal's. Glassy ones have 0.15 to 0.4 of it, and some lie between.", "The hybrid's gaps of these glasses can miss those of real films by about 2 eV either way. Silica's is 9.9 eV against a measured 8.9 (Afanas'ev and Stesmans, 2000), and MgO's barriers on GaN are 2.3 eV for holes and 0.1 for electrons, against a measured 1.2 and 2.8 (Supardan and colleagues, 2019)."], "quench_ps": 15.3, "partly_crystallised": false, "density_g_cm3": 3.843, "optical_permittivity_zz": 4.065, "gap_ev": {"r2scan": 3.044, "hse06": 4.003, "dielectric_dependent_pbe0": 4.715, "dielectric_dependent_pbe0_with_vibrations": 4.507}, "cations": {"Ge": {"anions_around": 4.0, "median_bond_angstrom": 1.785}, "Sc": {"anions_around": 5.815, "median_bond_angstrom": 2.135}}, "largest_force_left_ev_angstrom": 0.012, "structure_from_learned_potential": {"lattice_angstrom": [[11.572, 0.0, 0.0], [0.0, 11.572, 0.0], [0.0, 0.0, 11.572]], "sites_fractional": [["O", 0.389, 0.8552, 0.6898], ["O", 0.0328, 0.4043, 0.7394], ["O", 0.2015, 0.2242, 0.4626], ["Sc", 0.2903, 0.3779, 0.5106], ["O", 0.5793, 0.7805, 0.9289], ["Sc", 0.1817, 0.3089, 0.7873], ["Sc", 0.989, 0.3598, 0.5519], ["O", 0.9152, 0.3088, 0.0059], ["Sc", 0.1288, 0.6636, 0.1565], ["Sc", 0.5432, 0.0206, 0.008], ["Sc", 0.4221, 0.6839, 0.5989], ["O", 0.4529, 0.2603, 0.5045], ["N", 0.0552, 0.1802, 0.6578], ["N", 0.0487, 0.7409, 0.5917], ["O", 0.482, 0.1766, 0.2952], ["Sc", 0.0786, 0.181, 0.3329], ["Ge", 0.3728, 0.0719, 0.2476], ["Sc", 0.9371, 0.9484, 0.4219], ["O", 0.5373, 0.811, 0.5431], ["Sc", 0.3306, 0.0077, 0.782], ["O", 0.0812, 0.6364, 0.8338], ["Ge", 0.1923, 0.8602, 0.9668], ["Ge", 0.5923, 0.2905, 0.8721], ["Ge", 0.7892, 0.5941, 0.4967], ["O", 0.2541, 0.9772, 0.0338], ["N", 0.5175, 0.4598, 0.2726], ["O", 0.5607, 0.0305, 0.4779], ["O", 0.2419, 0.0018, 0.6115], ["Ge", 0.0505, 0.2787, 0.0634], ["O", 0.1689, 0.3169, 0.972], ["N", 0.0811, 0.3236, 0.2099], ["O", 0.283, 0.4328, 0.3377], ["Ge", 0.6651, 0.491, 0.3203], ["O", 0.2251, 0.1082, 0.2289], ["N", 0.9405, 0.5405, 0.5044], ["O", 0.4237, 0.1026, 0.105], ["Sc", 0.273, 0.7916, 0.3329], ["O", 0.3188, 0.3053, 0.673], ["Ge", 0.6905, 0.3422, 0.5721], ["N", 0.7379, 0.4026, 0.2103], ["O", 0.2095, 0.8666, 0.8188], ["Ge", 0.4041, 0.5382, 0.3418], ["N", 0.6783, 0.4787, 0.4922], ["O", 0.2238, 0.7214, 0.0098], ["O", 0.09, 0.0325, 0.441], ["Sc", 0.7766, 0.4599, 0.0368], ["Sc", 0.0994, 0.9866, 0.1589], ["Ge", 0.1506, 0.1104, 0.557], ["Ge", 0.7962, 0.768, 0.306], ["N", 0.6917, 0.2422, 0.4461], ["O", 0.7017, 0.8904, 0.7098], ["O", 0.3315, 0.3152, 0.1368], ["Sc", 0.7272, 0.8081, 0.016], ["O", 0.876, 0.5146, 0.8937], ["Ge", 0.0264, 0.6678, 0.4515], ["Sc", 0.6855, 0.9048, 0.528], ["O", 0.3032, 0.7941, 0.5003], ["O", 0.6323, 0.9267, 0.1151], ["O", 0.2594, 0.6532, 0.6829], ["Sc", 0.8846, 0.3553, 0.8094], ["O", 0.0773, 0.129, 0.0478], ["O", 0.1469, 0.446, 0.5565], ["O", 0.2571, 0.4641, 0.8367], ["O", 0.6614, 0.5796, 0.9888], ["Sc", 0.7994, 0.1583, 0.9768], ["Ge", 0.547, 0.6326, 0.9052], ["O", 0.1589, 0.8344, 0.2103], ["O", 0.9885, 0.6222, 0.0694], ["O", 0.6302, 0.1474, 0.925], ["N", 0.8728, 0.9873, 0.5833], ["O", 0.7628, 0.158, 0.1636], ["Sc", 0.4141, 0.9398, 0.5303], ["O", 0.3723, 0.9527, 0.3388], ["Ge", 0.9267, 0.9087, 0.9206], ["O", 0.2708, 0.1563, 0.8518], ["Sc", 0.7828, 0.987, 0.1887], ["N", 0.5843, 0.3022, 0.708], ["O", 0.8193, 0.7907, 0.1585], ["Sc", 0.8036, 0.2632, 0.299], ["O", 0.9435, 0.7717, 0.3685], ["O", 0.047, 0.8853, 0.0133], ["O", 0.7806, 0.7295, 0.5688], ["Sc", 0.2001, 0.8189, 0.6427], ["N", 0.8681, 0.7656, 0.8818], ["Sc", 0.2614, 0.6337, 0.8549], ["O", 0.8268, 0.3495, 0.6413], ["N", 0.4913, 0.3418, 0.9769], ["Ge", 0.2174, 0.3956, 0.2058], ["O", 0.7306, 0.3438, 0.9113], ["Sc", 0.5492, 0.8452, 0.7657], ["O", 0.9775, 0.9554, 0.7833], ["O", 0.9655, 0.0408, 0.2591], ["O", 0.4109, 0.5904, 0.9529], ["O", 0.5219, 0.6563, 0.7529], ["O", 0.2275, 0.518, 0.118], ["Sc", 0.0907, 0.571, 0.6679], ["Ge", 0.5569, 0.1725, 0.4304], ["Sc", 0.2608, 0.1556, 0.0213], ["Ge", 0.4522, 0.2333, 0.657], ["O", 0.3993, 0.5384, 0.4957], ["Ge", 0.9329, 0.0825, 0.6953], ["O", 0.4427, 0.0848, 0.6681], ["N", 0.8181, 0.9817, 0.999], ["Sc", 0.3365, 0.4321, 0.9861], ["O", 0.1374, 0.6507, 0.3464], ["O", 0.3737, 0.6697, 0.2798], ["O", 0.9472, 0.2654, 0.4071], ["Sc", 0.5109, 0.3138, 0.1585], ["Ge", 0.9563, 0.6403, 0.9221], ["O", 0.4662, 0.9633, 0.8732], ["N", 0.737, 0.6323, 0.348], ["Sc", 0.8681, 0.8248, 0.6863], ["N", 0.7634, 0.9121, 0.3594], ["O", 0.8694, 0.1692, 0.8081]]}, "structure_after_r2scan": {"lattice_angstrom": [[11.771, -0.164, -0.037], [-0.164, 11.511, 0.0], [-0.037, 0.0, 11.467]], "sites_fractional": [["O", 0.3861, 0.8569, 0.6914], ["O", 0.0318, 0.4036, 0.7415], ["O", 0.2002, 0.2242, 0.4614], ["Sc", 0.2873, 0.3794, 0.5102], ["O", 0.5798, 0.7829, 0.9276], ["Sc", 0.1815, 0.3076, 0.7841], ["Sc", 0.9865, 0.359, 0.5529], ["O", 0.9182, 0.3035, 0.0033], ["Sc", 0.1336, 0.6595, 0.1572], ["Sc", 0.5385, 0.0187, 0.0129], ["Sc", 0.4165, 0.6859, 0.601], ["O", 0.4547, 0.2606, 0.5019], ["N", 0.0579, 0.1804, 0.6582], ["N", 0.0532, 0.7404, 0.5868], ["O", 0.4849, 0.1798, 0.2932], ["Sc", 0.0749, 0.1806, 0.3334], ["Ge", 0.37, 0.0776, 0.249], ["Sc", 0.9372, 0.9438, 0.4238], ["O", 0.5371, 0.8157, 0.5528], ["Sc", 0.3317, 0.009, 0.7839], ["O", 0.0802, 0.6352, 0.8355], ["Ge", 0.191, 0.8603, 0.9671], ["Ge", 0.5936, 0.2891, 0.8734], ["Ge", 0.792, 0.5902, 0.4973], ["O", 0.2541, 0.9787, 0.0339], ["N", 0.5127, 0.4656, 0.2726], ["O", 0.5619, 0.0299, 0.4758], ["O", 0.2432, 0.0048, 0.6119], ["Ge", 0.0512, 0.273, 0.0598], ["O", 0.168, 0.3137, 0.9684], ["N", 0.0845, 0.3197, 0.2066], ["O", 0.2813, 0.4333, 0.3355], ["Ge", 0.6589, 0.4893, 0.3221], ["O", 0.225, 0.1098, 0.2302], ["N", 0.9401, 0.5381, 0.5032], ["O", 0.4211, 0.1029, 0.1053], ["Sc", 0.2734, 0.7939, 0.3332], ["O", 0.321, 0.3055, 0.6714], ["Ge", 0.6908, 0.3403, 0.5761], ["N", 0.7204, 0.3967, 0.2079], ["O", 0.2082, 0.8692, 0.8185], ["Ge", 0.4006, 0.5412, 0.3396], ["N", 0.6782, 0.4763, 0.494], ["O", 0.2257, 0.7231, 0.0112], ["O", 0.0883, 0.0301, 0.4424], ["Sc", 0.7673, 0.4634, 0.0345], ["Sc", 0.1006, 0.984, 0.1613], ["Ge", 0.151, 0.1099, 0.558], ["Ge", 0.7976, 0.7642, 0.304], ["N", 0.6936, 0.2399, 0.4486], ["O", 0.7028, 0.8898, 0.7119], ["O", 0.3339, 0.3156, 0.1343], ["Sc", 0.728, 0.8129, 0.0117], ["O", 0.8739, 0.5155, 0.8981], ["Ge", 0.026, 0.6661, 0.4479], ["Sc", 0.686, 0.9089, 0.5274], ["O", 0.3051, 0.7951, 0.5009], ["O", 0.6386, 0.9296, 0.1117], ["O", 0.2562, 0.6549, 0.6852], ["Sc", 0.8865, 0.3563, 0.8131], ["O", 0.0784, 0.1233, 0.0461], ["O", 0.1462, 0.442, 0.5593], ["O", 0.2583, 0.4635, 0.8343], ["O", 0.6569, 0.5793, 0.9839], ["Sc", 0.7987, 0.1582, 0.9765], ["Ge", 0.5428, 0.6346, 0.9049], ["O", 0.1608, 0.8338, 0.2108], ["O", 0.9926, 0.6247, 0.0718], ["O", 0.6287, 0.1464, 0.9305], ["N", 0.8714, 0.9875, 0.5833], ["O", 0.77, 0.1573, 0.166], ["Sc", 0.4155, 0.9431, 0.5323], ["O", 0.3699, 0.9582, 0.3414], ["Ge", 0.9316, 0.9106, 0.9222], ["O", 0.2751, 0.1591, 0.8515], ["Sc", 0.7884, 0.9868, 0.1896], ["N", 0.5851, 0.3025, 0.7084], ["O", 0.8161, 0.7878, 0.1551], ["Sc", 0.8011, 0.2654, 0.3], ["O", 0.9433, 0.7682, 0.3646], ["O", 0.0492, 0.8812, 0.0142], ["O", 0.7828, 0.7252, 0.5714], ["Sc", 0.2005, 0.8211, 0.6422], ["N", 0.8716, 0.7662, 0.8815], ["Sc", 0.2594, 0.6332, 0.8583], ["O", 0.8269, 0.3498, 0.6427], ["N", 0.4957, 0.3446, 0.9763], ["Ge", 0.2196, 0.3925, 0.2011], ["O", 0.7322, 0.3415, 0.9123], ["Sc", 0.5469, 0.8484, 0.7624], ["O", 0.9795, 0.9581, 0.7835], ["O", 0.9671, 0.0361, 0.2594], ["O", 0.4091, 0.5932, 0.956], ["O", 0.515, 0.6572, 0.7526], ["O", 0.2292, 0.5156, 0.112], ["Sc", 0.0919, 0.5713, 0.668], ["Ge", 0.5576, 0.1737, 0.4304], ["Sc", 0.2596, 0.1563, 0.0218], ["Ge", 0.4516, 0.2362, 0.6557], ["O", 0.3961, 0.5408, 0.495], ["Ge", 0.9344, 0.0837, 0.6959], ["O", 0.4438, 0.0863, 0.6675], ["N", 0.8258, 0.9827, 0.9993], ["Sc", 0.3408, 0.4302, 0.9828], ["O", 0.1361, 0.6482, 0.3449], ["O", 0.3685, 0.6721, 0.2767], ["O", 0.946, 0.265, 0.4051], ["Sc", 0.514, 0.3192, 0.159], ["Ge", 0.9575, 0.6422, 0.9242], ["O", 0.4665, 0.9639, 0.8725], ["N", 0.7426, 0.626, 0.3465], ["Sc", 0.8611, 0.8257, 0.6908], ["N", 0.7654, 0.9071, 0.3601], ["O", 0.8691, 0.1693, 0.8066]]}, "run_times": ["r²SCAN and HSE06 on the channel's crystal in our DFT code (8 atoms): 8 s on 16 vCPUs (Intel Xeon).", "melt, quench and vibrations of the glass with PET-MAD, 6 runs (114 atoms): 2,421 to 2,830 s each on 4 vCPUs (AMD EPYC).", "r²SCAN relaxation of the glass in our DFT code, 6 runs (114 atoms): 245 to 804 s each on 16 vCPUs (AMD EPYC, Intel Xeon).", "levels of the glass in our DFT code, once with HSE06 and twice with dielectric-dependent PBE0, 6 runs (114 atoms): 308 to 1,534 s each on 16 vCPUs (AMD EPYC, Intel Xeon).", "melt and quench of the insulator on the channel with PET-MAD, 10 runs (286 atoms): 560 to 1,545 s each on 16 vCPUs (AMD EPYC, Intel Xeon).", "r²SCAN relaxation of the stack in our DFT code, 10 runs (382 atoms): 212 to 466 s each on 16 vCPUs (AMD EPYC, Intel Xeon)."]}